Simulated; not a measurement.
{"formula": "Sc2Pt3Si2", "space_group": "Pbam", "property": "vacancy", "of": {"defect": "Si vacancy", "charge": 0}, "method": {"name": "r²SCAN supercell, relaxed in a fixed cell", "program": "dft", "known_error": "In 25 pure metals the vacancy's energy was 0.3 eV from the measured one on average and up to 1.1 eV off; no alloy or metallic compound was checked, and of magnetic compounds only two oxides, whose O vacancies were 0.3 and 0.9 eV too high."}, "notes": ["It is in a supercell of 56 atoms that repeats every 10.3 Å.", "In the compound the chemical potential of Si is at most its element's, and wherever it is lower, the vacancy costs less by as much.", "The values leave out spin–orbit coupling."], "values": {"formation_energy_with_its_atom_put_in_its_element_eV": 2.74, "the_same_with_no_atom_moved_eV": 3.02, "element_as": "Si (space group Fd-3m)", "change_of_net_moment_muB": 0.0}, "structure": {"cell": {"a": 6.378, "b": 8.686, "c": 4.051}, "sites": [["Sc", "4g", 0.1087, 0.3305, 0], ["Pt", "2a", 0, 0, 0], ["Pt", "4h", 0.1911, 0.588, 0.5], ["Si", "4h", 0.0744, 0.8508, 0.5]], "relaxed_in": "r²SCAN", "starting_structure": "a measured one from the Crystallography Open Database"}, "ground_state": {"method": "r²SCAN", "program": "dft", "energy_above_hull_meV_per_atom": 0, "magnetic_order": "none"}, "notes_on_the_results": {"notes": ["Relaxing moves the nearest atoms: 5 Pt by 0.02 Å outwards on average; 1 Si by 0.09 Å inwards; 4 Sc by 0.12 Å inwards on average.", "A learned potential (PET-OMat) gave DFT its first guess, and found no other low minimum by pushing the atoms around this vacancy."]}, "run_times": {"this_property": ["The learned potential PET-OMat, relaxations of a supercell with a vacancy (55 atoms, 1 defect position): 29 s on 16 vCPUs (AMD EPYC).", "r²SCAN relaxation in a fixed cell, 2 runs (3×3×3 k-mesh): 47 s (56 atoms, 4 steps) and 61 s (55 atoms, 5 steps) on 16 vCPUs (AMD EPYC).", "r²SCAN single point, 4 runs (55 atoms): from 34 s (3×3×3 k-mesh) to 2.3 min (192 k-points) on 16 vCPUs (AMD EPYC), summing to 5.4 min.", "r²SCAN single point, 2 runs (14 atoms): 10 s (108 k-points) and 40 s (768 k-points) on 4 vCPUs.", "Together these used 2.1 vCPU-hours.", "Its runs, timed or not, include those on the perfect crystal, but not any shared ones behind its element's energy."]}}